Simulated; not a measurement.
{"formula": "BaYCo4O7", "space_group": "Cc", "property": "a calculation that gave no result", "of": {"calculation": "the spins' linear response", "settings": {"transition": "Curie", "functional": "r2SCAN"}}, "method": {"name": "the spins' linear response, for the crystal as relaxed in r²SCAN+U (U = 2.3 eV on Co)", "program": "dft"}, "notes": ["The remaining notes are on the crystal's structure and ground state.", "In our tests on oxides, the gap in r²SCAN with a U missed measured ones by 0.5 eV on average, and was about as often too wide as too narrow.", "r²SCAN+U can choose the wrong magnetic order, or give one to a crystal that really has none."], "caution": "The crystal's structure or ground state is in some doubt; see the notes after the results.", "structure": {"cell": {"a": 6.312, "b": 10.912, "c": 10.292, "beta": 90.78}, "sites": [["Ba", "4a", 0, 0.1642, 0], ["Y", "4a", -0.0023, 0.162, 0.3807], ["Co", "4a", -0.0024, 0.4942, 0.9428], ["Co", "4a", 0.2462, 0.0961, 0.692], ["Co", "4a", 0.2566, 0.4221, 0.1894], ["Co", "4a", 0.4782, 0.1685, 0.1861], ["O", "4a", -0.0076, 0.4966, 0.7499], ["O", "4a", 0.012, 0.0094, 0.766], ["O", "4a", 0.2133, 0.2628, 0.764], ["O", "4a", 0.2244, 0.247, 0.2357], ["O", "4a", 0.2834, 0.1208, 0.5053], ["O", "4a", 0.2803, 0.4497, 0.0042], ["O", "4a", 0.4445, 0.1622, 0.0067]], "relaxed_in": "r²SCAN+U (U = 2.3 eV on Co)", "starting_structure": "a calculated one from the Materials Project"}, "ground_state": {"method": "r²SCAN+U", "program": "dft", "energy_above_hull_meV_per_atom": 6, "magnetic_order": "ferrimagnetic"}, "notes_on_the_results": {"notes": ["The calculation in r²SCAN gave no ordering temperature. The response leaves out the U with which the crystal was relaxed. In this calculation its electrons settled in a metallic state, which is probably not their lowest, so there are no values.", "The remaining notes are on the crystal's structure and ground state.", "The crystal's relaxation moved far from the starting structure."]}, "run_times": {"this_calculation": ["r²SCAN single point (26 atoms, 48 k-points, spin-polarised, light settings): 51 s on 16 vCPUs (Intel Xeon)."]}}